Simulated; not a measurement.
{"formula": "Cs2BiTe3", "space_group": "Cmcm", "property": "optical response and colour of a metal", "method": {"name": "r²SCAN+rVV10", "program": "dft", "known_error": "In our tests on 21 metals, its reflectance near 633 nm missed the measured one by 4 percentage points in the median, but by 19 to 28 in copper, TiN and AuAl₂, and in an earlier test by 38 in VN."}, "notes": ["The spectrum is that of independent particles, without local fields or spin–orbit coupling. The free electrons' damping isn't calculated, but taken as 0.1 eV. The transitions between bands are smeared by 0.1 eV, and their lifetimes, which would smooth peaks and dips, are left out.", "A reflectance is a flat surface's at normal incidence, and the colour is that of its mirror reflection in daylight. They and ε are means over polarisations. The film is free-standing and has that mean ε, and the sunlight is AM1.5G. The sphere is far smaller than the wavelength, and a value for a range is a mean over photon energy. The dip is the lowest clear local minimum from 390 to 750 nm, and its place is only rough.", "The lowest plasmon is taken as the first energy at which ε₁ rises through zero with an ε₂ under 2, or under 5 if that zero is sharp. The strongest peak of energy loss can lie far higher."], "caution": "Some of these results are doubtful; see the notes after them.", "structure": {"cell": {"a": 14.965, "b": 10.821, "c": 6.788}, "sites": [["Cs", "8g", 0.1421, 0.1711, 0.25], ["Bi", "4c", 0, 0.6023, 0.25], ["Te", "4c", 0, 0.8654, 0.25], ["Te", "8e", 0.3389, 0, 0]], "relaxed_in": "r²SCAN+rVV10", "starting_structure": "a calculated one from the Alexandria database"}, "values": {"unscreened_plasma_energy_of_free_electrons_eV": 2.54, "least_unscreened_plasma_energy_over_polarisations_eV": 0.12, "polarisation_of_plasmon_and_onset": "along c", "lowest_plasmon_eV": 1.07, "interband_onset_eV": 1.04, "width_of_clear_window_above_plasmon_eV": 0.0, "reflectance_percent": {"450 nm": 35, "550 nm": 25, "633 nm": 37, "650 nm": 38}, "permittivity_at_633_nm": {"ε1": 4.8, "ε2": 3.2}, "dip_in_reflectance": {"wavelength_nm": 530, "reflectance_percent": 24}, "interband_ε2": {"0.5 eV": 0.0, "0.75 eV": 0.0, "1 eV": 0.13, "1.25 eV": 4.7, "1.5 eV": 5.7, "2 eV": 3.0, "3 eV": 8.3, "5 eV": 4.9}, "colour_CIELAB": {"L*": 60, "a*": 16, "b*": -6, "C*": 17}, "sunlight_absorbed_by_an_opaque_piece_percent": 65, "daylight_through_a_10_nm_film_percent": 69, "width_of_hyperbolic_range_eV": 0.73, "absorption_of_a_small_sphere_in_water_um2_per_um3": {"400 to 700 nm": 14, "700 to 1350 nm": 5.2}, "mean_interband_ε2_from_800_to_2500_nm": 2.1}, "ground_state": {"method": "r²SCAN+rVV10", "program": "dft", "energy_above_hull_meV_per_atom": 89, "magnetic_order": "none"}, "notes_on_the_results": {"notes": ["The free electrons' plasma energy is 2.54 eV (0.1 along a, 0.3 along b and 4.4 along c). The plasmon is given for light polarised along c, where the crystal conducts best. With the transitions between bands, the lowest plasmon lies at 1.07 eV, where that polarisation's ε₁ rises through zero and ε₂, with the free electrons' part, is 3.3. With such a loss a zero counts only if its width is under a fifth of its energy, and this one's width is 0.10 eV, which depends on the assumed damping. By axis, the lowest plasmons are: 4.07 eV (a zero at 3.50 eV is too damped) along a, none under 8 eV along b and 1.07 eV along c.", "Up to 8 eV, the mean ε₂ of the transitions between bands has local peaks of 6.1 at 1.4 eV, 13 at 3.2 eV and 7.3 at 5.6 eV. For light polarised along c, the ε₂ of the transitions between bands first reaches 1 at 1.04 eV. It is over 1 at the plasmon, so no clear window, in which it would stay under 1, opens there.", "At 633 nm, by axis, ε is 11 + 3.4i along a, 7.5 + 2.3i along b and −4.2 + 3.9i along c. Depending on the polarisation, it reflects 30% along a, 23% along b and 59% along c, a contrast of 36 points.", "Between 0.5 and 5 eV, a small sphere of it in water absorbs with its most prominent peak at 3.91 eV, where its cross-section for each volume is 64 μm² per μm³ and ε is −2.6 + 4.2i for the polarisation that absorbs most. The sphere's plasmon needs ε₁ near −3.5 and a small ε₂.", "From 0.3 eV, the lowest energy that is looked at, to 1.03 eV the crystal is hyperbolic: ε₁ is negative for one polarisation and positive for another, and in both larger in size than ε₂. The loss matters least at 0.72 eV, where ε is 8.1 + 0.00i along a, 7.6 + 0.02i along b and −26 + 5.1i along c. Its upper end is set by the negative ε₁, and just beyond it ε is −2.1 + 2.6i along c.", "Its free electrons move almost only along one direction. Such a metal often opens a gap by a Peierls distortion, which needs a larger cell or less symmetry than the relaxation allows.", "The remaining notes are on the crystal's structure and ground state.", "Learned potentials relaxed some other structures of this formula and put them higher, and DFT didn't calculate them, so one may still be lower."]}, "run_times": {"this_property": ["r²SCAN+rVV10 single point with independent-particle optics (12 atoms, 120 k-points, 60-point k-mesh for the optics, 224 bands, k·p interpolation between the k-points): 64 s on 16 vCPUs (Intel Xeon)."]}}